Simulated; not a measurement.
{"formula": "BiRhSe", "space_group": "P2_13", "property": "point defect", "of": {"defect": "Sb on Se's site"}, "method": {"name": "r²SCAN supercell at one k-point, searched from several starting structures in PBEsol, corrected for its size, and set against HSE06's band edges", "program": "VASP 6.6.1, with our DFT code for the band edges and the permittivity, and pydefect 0.10.1 for the correction", "known_error": "Twenty-four acceptors' levels were 0.26 eV from measured ones on average, and mostly too deep; formation energies were 0.5 eV off for Schottky and Frenkel pairs, nearly all in halides, and a like calculation of neutral oxygen vacancies was 0.8 eV off."}, "notes": ["This method can miss carriers that trap themselves on low-spin Co in its oxides, so it may miss one on Rh here, and a shallow level may in truth be deep.", "Only the nearest neighbours are listed, so longer bonds may be left out.", "The remaining notes are on the crystal's structure and ground state.", "The ground state's two gaps alone don't show whether spin–orbit coupling has inverted the bands.", "Without spin–orbit coupling, the gap in r²SCAN of a compound of Pb, Bi or Po can be far wider than the real one, as it is in PbTe and Bi₂Te₃.", "With spin–orbit coupling a gap in r²SCAN is usually too narrow, unless the bands are inverted, so it needn't be nearer the real one than the gap without."], "values": {"host_band_gap_eV": 0.7, "stable_charges": [0, -1], "transition_levels": [{"charges": "0/-1", "above_valence_band_eV": 0.0, "below_conduction_band_eV": 0.7, "kind": "shallow acceptor"}], "formation_energy_with_fermi_level_at_valence_band_top_eV": {"0": 1.09, "-1": 1.09}, "formation_energy_with_fermi_level_in_mid_gap_eV": 0.74, "growth_for_these_energies": {"favours_the_defect": "most", "chemical_potentials_from_elements_at_0_K_eV": {"Sb": -0.52, "Se": -0.81}, "in_equilibrium_with": ["solid RhBi₂ from the Materials Project", "solid RhSbSe from the Materials Project"]}}, "structure": {"cell": {"a": 6.34}, "sites": [["Bi", "4a", 0.3709, 0.3709, 0.3709], ["Rh", "4a", 0.0127, 0.0127, 0.0127], ["Se", "4a", 0.6219, 0.6219, 0.6219]], "relaxed_in": "r²SCAN", "starting_structure": "a calculated one from the Materials Project"}, "ground_state": {"method": "r²SCAN", "program": "our DFT code", "energy_above_hull_meV_per_atom": 0, "magnetic_order": "none"}, "notes_on_the_results": {"notes": ["Charges from +1 to −1 were calculated, in a supercell of 48 atoms whose images lie 11.0 Å apart. There, at one k-point, VASP relaxed six defect structures with PBEsol, and then, with r²SCAN, the best at each charge that the defect held. A relaxation stops, often at its first step in the second functional, once it is predicted to gain under 4 meV more in the first or 8 meV in the second, and that gain is counted. One that runs out of steps may have up to 50 meV left. The size correction (after Kumagai and Oba) uses a static permittivity of 35.", "Aligned by the mean electrostatic potential, HSE06's valence-band top lies 0.23 eV below r²SCAN's, and its conduction-band bottom 0.03 eV above r²SCAN's, whose gap is 0.44 eV with the supercell's settings. These values leave out spin–orbit coupling, which narrows the ground state's gap by 0.11 eV. Unless it is said below, a deep level stays put while those edges move, so its depth changes by that edge's shift.", "The level (0/−1) is shallow: no deeper state of its hole was found by a search that began in PBEsol, and a hydrogen-like model with a calculated band mass of 0.34 free-electron masses binds it by under 0.01 eV.", "At a charge of −1, it has 3 Rh at 2.60 Å and 1 Bi at 2.83 Å, where Se had 3 Rh at 2.56 Å and 1 Bi at 2.76 Å."]}, "run_times": {"this_property": ["Our DFT code, HSE06 single point with band energies (12 atoms, 54 k-points, bands at 4 k-points): 3.2 min on 16 vCPUs (Intel Xeon).", "Our DFT code, HSE06 single point (12 atoms, 54 k-points): 29 s on 16 vCPUs (Intel Xeon).", "Our DFT code, r²SCAN single point with band energies (12 atoms, 5×5×5 k-mesh, bands at 4 k-points): 16 s on 4 vCPUs (Intel Xeon).", "Our DFT code, r²SCAN DFPT Γ-point phonons, permittivity and Born charges with their ground state (12 atoms, 250 k-points, 360-point k-mesh for the field's response in a reduced basis): 33 min on 16 vCPUs (Intel Xeon).", "pydefect, finite-size charge corrections, 5 runs: 2 s each on 4 vCPUs (AMD EPYC), summing to 10 s.", "Its runs, timed or not, include those on the perfect crystal, and any on an element, but not those behind its hull of competing phases."]}}